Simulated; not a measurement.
{"formula": "CaAgAuZn2", "space_group": "Imm2", "property": "Bader charges", "method": {"name": "r²SCAN, with Bader's analysis of the density", "program": "our DFT code", "known_error": "In our tests on over 100 crystals, our DFT code's and VASP's mean charges of an element differed by 0.01 e in the median, and by about 0.3 e at most, in perchlorates, where our DFT code's match a calculation with all the electrons."}, "notes": ["Sites are numbered by element in the order of the structure's list, and are given only where an element's atoms differ by 0.05 e or more.", "A Bader charge is not an oxidation state: in a salt it's usually smaller, and in an alloy it also counts how the atoms share the space.", "Our own script averages the atoms' charges, and gives any maximum of the density on a bond between two like atoms of a non-metal or metalloid to those atoms.", "Electrons between the atoms, as in an electride, count as an atom's unless the density has a maximum there.", "The values leave out spin–orbit coupling."], "values": {"mean_charges_e": {"Ca": 1.44, "Ag": -0.33, "Au": -1.11, "Zn": 0.0}, "charges_of_unlike_sites_e": {"Zn1": -0.13, "Zn2": 0.13}, "mean_basin_volumes_Å3": {"Ca": 14.3, "Ag": 21.7, "Au": 28.0, "Zn": 17.8}}, "structure": {"cell": {"a": 4.129, "b": 4.04, "c": 11.937}, "sites": [["Ca", "2a", 0, 0, 0], ["Ag", "2b", 0, 0.5, 0.2532], ["Au", "2a", 0, 0, 0.5964], ["Zn", "2a", 0, 0, 0.3856], ["Zn", "2b", 0, 0.5, 0.7481]], "relaxed_in": "r²SCAN", "starting_structure": "a calculated one from the Alexandria database"}, "ground_state": {"method": "r²SCAN", "program": "our DFT code", "energy_above_hull_meV_per_atom": 66, "magnetic_order": "none"}, "run_times": {"this_property": ["Our DFT code, r²SCAN single point with Bader charges (5 atoms, 864 k-points): 43 s on 4 vCPUs (AMD EPYC)."]}}